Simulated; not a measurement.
{"formula": "InAlVF6", "space_group": "P312", "property": "piezoelectric response", "method": {"name": "r²SCAN+U (U = 1 eV on V), from the Berry phases and stresses of strained cells, the Born charges and the vibrations at Γ, at 0 K, with those charges from Berry phases, and with the electronic permittivity in HSE06, in its magnetic order", "program": "dft", "known_error": "In our tests of r²SCAN on three crystals like wurtzite, d₃₃ was 2 to 20% from the measured one, and a soft crystal's coefficients, or those whose electrons' and atoms' parts largely cancel, can be much further off; none of those tests was on a magnet."}, "notes": ["Perturbation theory here doesn't take r²SCAN with spin, so the electronic permittivity, on which k² and g rest in part, is HSE06's. In our tests HSE06's electronic permittivity was 5% below the measured one in MnO, and 7 to 25% below PBEsol+U's in four oxides.", "The coefficients are the independent ones of one domain, in Voigt's notation, with x along a and y in the plane of a and b. e is for a held strain, and d for a free crystal. Both change sign in the inverted crystal.", "The remaining notes are on the crystal's structure and ground state.", "In our tests on five chlorides and bromides, the gap in r²SCAN with a U was up to 1.5 eV too narrow. We have tested no fluoride, whose gap may be several eV too narrow.", "r²SCAN+U can choose the wrong magnetic order, or give one to a crystal that really has none."], "caution": "The crystal's structure or ground state is in some doubt; see the notes after the results.", "structure": {"cell": {"a": 5.258, "c": 5.931}, "sites": [["In", "1a", 0, 0, 0], ["Al", "1d", "1/3", "2/3", 0.5], ["V", "1f", "2/3", "1/3", 0.5], ["F", "6l", 0.0386, 0.3905, 0.3278]], "relaxed_in": "r²SCAN+U (U = 1 eV on V)", "starting_structure": "a calculated one from the Alexandria database"}, "values": {"largest_longitudinal_e_C_per_m2": 0.12, "largest_longitudinal_d_pC_per_N": 3.6, "largest_shear_d_pC_per_N": 7.2, "size_of_hydrostatic_d_pC_per_N": 0.0, "largest_longitudinal_g_mV_m_per_N": 52.2, "largest_thickness_coupling_k2_percent": 0.3, "largest_shear_thickness_coupling_k2_percent": 1.2, "largest_clamped_film_e31f_C_per_m2": 0.19, "largest_harvesting_figure_GPa": 0.55, "e_C_per_m2": {"e14": -0.02, "e22": -0.12}, "d_pC_per_N": {"d14": 0.7, "d22": -3.6}, "elastic_constants_GPa": {"C11": 83.5, "C12": 49.5, "C13": 26.3, "C33": 45.5, "C44": 9.9, "C15": 3.1}}, "ground_state": {"method": "r²SCAN+U", "program": "dft", "energy_above_hull_meV_per_atom": 60, "magnetic_order": "ferromagnetic", "kind_of_order_is_decided_in_this_method": false}, "notes_on_the_results": {"notes": ["The longitudinal e is largest in size along the lattice's [1 −1 0], at −0.12 C/m². Of that, −0.01 comes from the electrons with the atoms held, and −0.11 from the atoms' shifts, to which the vibration at 249 cm⁻¹ (87% F and 13% V, by kinetic energy) gives −0.11.", "A plate's most nearly longitudinal thickness vibration has a coupling k² of up to 0.3%, with the plate's normal along the lattice's [1 −1 0]. Along it, the static permittivity with the cell held is 7.7, and the stiffness against stretching is 84 GPa. A shear thickness vibration's k² is up to 1.2%, with the normal along a. Its motion is along (x, y, z) = (0.00, 1.00, 0.00), with an e of 0.12 C/m² in size and a stiffness at zero field of 17.0 GPa. The static permittivity along that normal is 7.7.", "In a film that its substrate holds in the plane, the transverse coefficient e₃₁,f, which is the charge on its faces for a stretch in the plane, is up to 0.19 C/m² in size, with the film's normal along the lattice's [1 −1 0]. With that normal, e₃₁,f is +0.19 C/m² for a stretch along (x, y, z) = (0.50, 0.86, −0.07), against +0.04 for one across that. Of the +0.19, +0.01 comes from the electrons with the atoms held, and +0.18 from the atoms' shifts, to which the vibration at 249 cm⁻¹ (87% F and 13% V, by kinetic energy) gives +0.18. The harvesting figure e₃₁,f²/ε is up to 0.55 GPa, with the normal along the lattice's [1 −1 0], where the film's relative permittivity is 7.7.", "In size, the largest longitudinal d is 3.6 pC/N, along the lattice's [1 −1 0]. The largest voltage coefficient g of a plate with electrodes on its faces, which is d over the free crystal's permittivity, both along its normal, is 52.2 mV m/N, along the lattice's [1 −1 0]. The largest shear coefficient of any cut is 7.2 pC/N in size, with the field along (x, y, z) = (1.00, 0.00, 0.05), and the shear in a plane that contains the field. The crystal isn't polar, so an equal pressure on all sides gives no polarisation.", "For comparison, the crystal was relaxed again and calculated wholly in PBEsol, with a U of 2.4 eV on V. Its volume there is 0.7% smaller. Its gap on the k-mesh is then 2.38 eV. That gives a largest longitudinal e of 0.08 C/m² and d of 2.1 pC/N. That relaxation, and any run in PBEsol with phonons or Berry phases, count in this record's times, but not in its values.", "The remaining notes are on the crystal's structure and ground state.", "The magnetic order is undecided, since the lowest states are too close to rank with confidence.", "The gap depends on the order: in r²SCAN+U and on the same k-points, another state, with opposed spins and no net moment, has a gap that is 0.06 eV wider."]}, "run_times": {"this_property": ["r²SCAN+U finite-difference Γ-point phonons with their ground state (9 atoms, 5×5×5 k-mesh, spin-polarised): 54 s on 16 vCPUs (AMD EPYC).", "r²SCAN+U single point with Berry-phase polarisation, 6 runs (9 atoms, spin-polarised): from 13 s (180 k-points) to 26 s (5×5×5 k-mesh) on 4 vCPUs (AMD EPYC), summing to 2.2 min.", "r²SCAN+U single point with Berry-phase polarisation, 9 runs (9 atoms, 180 k-points, spin-polarised): 10 to 13 s each on 16 vCPUs (AMD EPYC), summing to 1.7 min.", "HSE06 single point (9 atoms, 48 k-points, spin-polarised): 21 s on 16 vCPUs (AMD EPYC).", "HSE06 DFPT permittivity and Born charges with their ground state (9 atoms, 48 k-points, further k-points of its own for the field's response, spin-polarised): 3.0 min on 16 vCPUs (AMD EPYC).", "PBEsol+U single point (9 atoms, 81 k-points, spin-polarised): 9 s on 4 vCPUs (AMD EPYC).", "PBEsol+U relaxation (9 atoms, 81 k-points, spin-polarised, 7 steps): 14 s on 4 vCPUs (AMD EPYC).", "PBEsol+U relaxation (9 atoms, 7×7×7 k-mesh, spin-polarised, 2 steps): 9 s on 16 vCPUs (AMD EPYC).", "PBEsol+U single point with band energies, 3 runs (9 atoms, 7×7×7 k-mesh, spin-polarised): from 18 s (bands at 18 k-points) to 26 s (bands at 69 k-points) on 4 vCPUs (AMD EPYC), summing to 62 s.", "PBEsol+U DFPT Γ-point phonons, permittivity and Born charges with their ground state (9 atoms, 5×5×5 k-mesh, further k-points of its own for the field's response, spin-polarised): 31 s on 16 vCPUs (AMD EPYC).", "PBEsol+U single point with Berry-phase polarisation, 5 runs (9 atoms, 5×5×5 k-mesh, spin-polarised): 7 to 15 s each on 4 vCPUs, summing to 58 s.", "Together these used 2.1 vCPU-hours."]}}